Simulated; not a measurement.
{"formula": "V4Cr3Co", "space_group": "Pmmm", "property": "optical response and colour of a metal", "method": {"name": "r²SCAN", "program": "dft", "known_error": "In our tests on 21 metals, its reflectance near 633 nm missed the measured one by 4 percentage points in the median, but by 19 to 28 in copper, TiN and AuAl₂, and in an earlier test by 38 in VN."}, "notes": ["The spectrum is that of independent particles, without local fields or spin–orbit coupling. The free electrons' damping isn't calculated, but taken as 0.1 eV. The transitions between bands are smeared by 0.1 eV, and their lifetimes, which would smooth peaks and dips, are left out.", "A reflectance is a flat surface's at normal incidence, and the colour is that of its mirror reflection in daylight. They and ε are means over polarisations. The film is free-standing and has that mean ε, and the sunlight is AM1.5G. The sphere is far smaller than the wavelength, and a value for a range is a mean over photon energy. The dip is the lowest clear local minimum from 390 to 750 nm, and its place is only rough.", "These are the figures of the magnetic order that is given, and can change much with that order. The plasma energy and colour can be far off if the moments are false.", "The lowest plasmon is taken as the first energy at which ε₁ rises through zero with an ε₂ under 2, or under 5 if that zero is sharp. The strongest peak of energy loss can lie far higher. Over 8 eV ε₁ often grazes zero, so the plasmon can be many eV wide, and another zero could have counted. Its energy hasn't been tested against measurement.", "The remaining notes are on the crystal's structure and ground state.", "r²SCAN puts the magnetic metals Cr, Fe and Co too low in energy beside many of their compounds, so one that has been made can seem unstable, most of all where that element is among its competing phases.", "r²SCAN can give a metal moments that are too large, or that the real one lacks, and can choose the wrong order."], "caution": "The crystal's structure or ground state is in some doubt; see the notes after the results.", "structure": {"cell": {"a": 2.94, "b": 4.128, "c": 8.202}, "sites": [["V", "1a", 0, 0, 0], ["V", "1c", 0, 0, 0.5], ["V", "2r", 0, 0.5, 0.2497], ["Cr", "1f", 0.5, 0.5, 0], ["Cr", "2s", 0.5, 0, 0.2553], ["Co", "1h", 0.5, 0.5, 0.5]], "relaxed_in": "r²SCAN", "starting_structure": "a calculated one from the Alexandria database"}, "values": {"unscreened_plasma_energy_of_free_electrons_eV": 4.37, "least_unscreened_plasma_energy_over_polarisations_eV": 4.2, "polarisation_of_plasmon_and_onset": "none, as they are those of the mean ε", "lowest_plasmon_eV": 10.56, "interband_onset_eV": null, "reflectance_percent": {"450 nm": 59, "550 nm": 56, "633 nm": 55, "650 nm": 54}, "permittivity_at_633_nm": {"ε1": 11, "ε2": 27}, "dip_in_reflectance": {"wavelength_nm": 720, "reflectance_percent": 54}, "interband_ε2": {"0.5 eV": 58, "0.75 eV": 47, "1 eV": 42, "1.25 eV": 37, "1.5 eV": 28, "2 eV": 28, "3 eV": 29, "5 eV": 9.8}, "colour_CIELAB": {"L*": 80, "a*": 0, "b*": -2, "C*": 2}, "sunlight_absorbed_by_an_opaque_piece_percent": 40, "daylight_through_a_10_nm_film_percent": 14, "width_of_hyperbolic_range_eV": 0.0, "absorption_of_a_small_sphere_in_water_um2_per_um3": {"400 to 700 nm": 7.9, "700 to 1350 nm": 4.2}, "mean_interband_ε2_from_800_to_2500_nm": 41}, "ground_state": {"method": "r²SCAN", "program": "dft", "energy_above_hull_meV_per_atom": 46, "magnetic_order": "ferrimagnetic", "kind_of_order_is_decided_in_this_method": false}, "notes_on_the_results": {"notes": ["The free electrons' plasma energy is 4.37 eV (4.5 along a, 4.5 along b and 4.2 along c). The mean ε₁ first rises through zero at 0.90 eV, but with an ε₂ of 46 that is too damped to count as a plasmon. The lowest zero that is sharp, or has little loss, is the plasmon at 10.56 eV.", "Up to 8 eV, the mean ε₂ of the transitions between bands has local peaks of 32 at 2.6 eV and 4.5 at 7.3 eV. It is already over 1 at 0.3 eV, the lowest energy that is looked at, so no onset is given. A clear window, in which it stays under 1 just above the plasmon, is looked for only where the plasmon lies under 5 eV.", "At 633 nm, depending on the polarisation, it reflects 56% along a, 54% along b and 53% along c, a contrast of 3 points.", "The absorption of a small sphere of it in water has no strong, clear peak between 0.5 and 5 eV, but rises to 34 μm² per μm³ by 5 eV. The sphere's plasmon needs ε₁ near −3.5 and a small ε₂.", "From 0.85 eV to 1.51 eV, ε₁ is negative for one polarisation and positive for another, and that is the widest of several such stretches. But to count as hyperbolic it has to be larger in size than ε₂ in both, and no such range is 0.05 eV wide. Within that stretch it comes nearest at 1.32 eV, where ε is 9.4 + 40i along a, −1.0 + 31i along b and −6.1 + 35i along c.", "The remaining notes are on the crystal's structure and ground state.", "The magnetic order is undecided, since the lowest states are too close to rank with confidence."]}, "run_times": {"this_property": ["r²SCAN single point with independent-particle optics (8 atoms, 864 k-points, 432-point k-mesh for the optics, 131 bands, k·p interpolation between the k-points, spin-polarised): 59 s on 16 vCPUs (AMD EPYC)."]}}